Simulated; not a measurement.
{"formula": "MgRh4Zn2Ga", "space_group": "P4/mmm", "property": "plasma frequency and Fermi velocity", "method": {"name": "r²SCAN", "program": "The DFT code and BoltzTraP2 26.3.1", "known_error": "In our tests on 28 metals, its plasma frequencies missed the measured ones by 13% in the median and were mostly too high, most of all in the magnets Fe and FeSn, at 1.7 and 2.6 times the measured."}, "notes": ["BoltzTraP2 interpolated the bands from 432 irreducible k-points. The sums over the Fermi surface are at 300 K, without spin–orbit coupling. The plasma frequency is Drude's, unscreened. All electrons are taken to have one mean free path λ, which isn't calculated. Correlations that make electrons heavier are left out."], "values": {"plasma_frequency_eV": 6.15, "rms_fermi_velocity_1e5_m_per_s": 7.22, "resistivity_times_mean_free_path_1e-16_ohm_m2": 9.8, "lowest_plasma_frequency_eV": 5.98, "highest_plasma_frequency_eV": 6.24, "resistivity_times_mean_free_path_along_best_axis_1e-16_ohm_m2": 9.45, "resistivity_times_mean_free_path_along_worst_axis_1e-16_ohm_m2": 10.6}, "structure": {"cell": {"a": 4.25, "c": 6.038}, "sites": [["Mg", "1a", 0, 0, 0], ["Rh", "4i", 0, 0.5, 0.2584], ["Zn", "1b", 0, 0, 0.5], ["Zn", "1c", 0.5, 0.5, 0], ["Ga", "1d", 0.5, 0.5, 0.5]], "relaxed_in": "r²SCAN", "starting_structure": "a calculated one from the Open Quantum Materials Database"}, "ground_state": {"method": "r²SCAN", "program": "dft", "energy_above_hull_meV_per_atom": 3, "magnetic_order": "none"}, "notes_on_the_results": {"notes": ["The plasma frequency is 6.24 eV in the ab plane and 5.98 along c, with a root mean square of 6.15. On their own k-mesh, these sums have 0.38 states per eV and atom at the Fermi level.", "The resistivity times λ is 9.45 × 10⁻¹⁶ Ω m² in the ab plane and 10.6 along c, with a harmonic mean of 9.80."]}, "run_times": {"this_property": ["r²SCAN single point with band energies, 2 runs (8 atoms, 392 k-points): 12 s (bands at 75 k-points) and 13 s (bands at 180 k-points) on 4 vCPUs (AMD EPYC).", "r²SCAN single point with band energies, 3 runs (8 atoms, 392 k-points): from 8 s (bands at 432 k-points) to 12 s (bands at 320 k-points) on 16 vCPUs (AMD EPYC), summing to 30 s.", "BoltzTraP2, band interpolation and Boltzmann transport, 3 runs (8 atoms, 9 bands): from 16 s (432 irreducible k-points) to 19 s (180 irreducible k-points) on 4 vCPUs (AMD EPYC), summing to 53 s.", "Together these used 13 vCPU-minutes."]}}